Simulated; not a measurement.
{"formula": "LaYGeSe", "space_group": "R3m", "property": "plasma frequency and Fermi velocity", "method": {"name": "r²SCAN+rVV10", "program": "The DFT code and BoltzTraP2 26.3.1", "known_error": "In our tests on 28 metals, its plasma frequencies missed the measured ones by 13% in the median and were mostly too high, most of all in the magnets Fe and FeSn, at 1.7 and 2.6 times the measured."}, "notes": ["BoltzTraP2 interpolated the bands from 1513 irreducible k-points. The sums over the Fermi surface are at 300 K, without spin–orbit coupling. The plasma frequency is Drude's, unscreened. All electrons are taken to have one mean free path λ, which isn't calculated. Correlations that make electrons heavier are left out."], "structure": {"cell": {"a": 4.247, "c": 20.916}, "sites": [["La", "3a", 0, 0, 0], ["Y", "3a", 0, 0, 0.4917], ["Ge", "3a", 0, 0, 0.7496], ["Se", "3a", 0, 0, 0.2404]], "relaxed_in": "r²SCAN+rVV10", "starting_structure": "a calculated one from the Alexandria database"}, "values": {"plasma_frequency_eV": 1.69, "rms_fermi_velocity_1e5_m_per_s": 4.61, "resistivity_times_mean_free_path_1e-16_ohm_m2": 84.0, "lowest_plasma_frequency_eV": 1.52, "highest_plasma_frequency_eV": 1.76, "resistivity_times_mean_free_path_along_best_axis_1e-16_ohm_m2": 77.2, "resistivity_times_mean_free_path_along_worst_axis_1e-16_ohm_m2": 102}, "ground_state": {"method": "r²SCAN+rVV10", "program": "dft", "energy_above_hull_meV_per_atom": 39, "magnetic_order": "none"}, "notes_on_the_results": {"notes": ["The plasma frequency is 1.76 eV in the ab plane and 1.52 along c, with a root mean square of 1.69. On their own k-mesh, these sums have 0.14 states per eV and atom at the Fermi level.", "The resistivity times λ is 77.2 × 10⁻¹⁶ Ω m² in the ab plane and 102 along c, with a harmonic mean of 84.0."]}, "run_times": {"this_property": ["r²SCAN+rVV10 single point with band energies, 2 runs (4 atoms, 500 k-points): 14 s (bands at 98 k-points) and 15 s (bands at 213 k-points) on 4 vCPUs (AMD EPYC).", "r²SCAN+rVV10 single point with band energies, 5 runs (4 atoms, 500 k-points): from 9 s (bands at 320 k-points) to 15 s (bands at 1,513 k-points) on 16 vCPUs (AMD EPYC), summing to 54 s.", "BoltzTraP2, band interpolation and Boltzmann transport, 4 runs (4 atoms, 4 bands): from 3 s (213 irreducible k-points) to 14 s (1,513 irreducible k-points) on 4 vCPUs (AMD EPYC), summing to 25 s.", "Together these used 18 vCPU-minutes."]}}